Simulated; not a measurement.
{"formula": "CoTcF6", "space_group": "R-3", "property": "Bader charges", "method": {"name": "r²SCAN+U (U = 2.3 eV on Co), with Bader's analysis of the density", "program": "our DFT code", "known_error": "In our tests on over 100 crystals, our DFT code's and VASP's mean charges of an element differed by 0.01 e in the median, and by about 0.3 e at most, in perchlorates, where our DFT code's match a calculation with all the electrons."}, "notes": ["A Bader charge is not an oxidation state: in a salt it's usually smaller, and in an alloy it also counts how the atoms share the space.", "Our own script averages the atoms' charges, and gives any maximum of the density on a bond between two like atoms of a non-metal or metalloid to those atoms.", "The remaining notes are on the crystal's structure and ground state.", "r²SCAN+U can choose the wrong magnetic order, or give one to a crystal that really has none."], "caution": "The crystal's structure or ground state is in some doubt; see the notes after the results.", "structure": {"cell": {"a": 5.14, "c": 13.727}, "sites": [["Co", "3a", 0, 0, 0], ["Tc", "3b", 0, 0, 0.5], ["F", "18f", 0.0099, 0.3759, 0.2486]], "relaxed_in": "r²SCAN+U (U = 2.3 eV on Co)", "starting_structure": "a calculated one from the Alexandria database"}, "values": {"mean_charges_e": {"Co": 1.61, "Tc": 2.45, "F": -0.68}, "mean_basin_volumes_Å3": {"Co": 9.1, "Tc": 10.5, "F": 14.2}}, "ground_state": {"method": "r²SCAN+U", "program": "our DFT code", "energy_above_hull_meV_per_atom": 0, "magnetic_order": "ferrimagnetic"}, "notes_on_the_results": {"notes": ["The remaining notes are on the crystal's structure and ground state.", "The crystal has moments on Tc, which has no U, and in our tests on such compounds the gap in r²SCAN+U was typically a third of HSE06's."]}, "run_times": {"this_property": ["Our DFT code, r²SCAN+U single point with Bader charges (8 atoms, 432 k-points, spin-polarised): 47 s on 4 vCPUs (Intel Xeon)."]}}